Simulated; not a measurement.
{"formula": "HfPdSn", "space_group": "F-43m", "property": "Mössbauer parameters", "of": {"nucleus": "119Sn"}, "method": {"name": "r²SCAN", "program": "dft", "known_error": "In our tests its isomer shifts missed 27 measured ones by 0.12 mm/s on average, and its splittings were typically a quarter off, and too large for tin(II)."}, "notes": ["The parameters are for atoms at rest.", "The isomer shift is against CaSnO₃ or SnO₂, from the density at the nucleus by a straight line that is fitted to measured shifts. How well it ranks similar crystals hasn't been tested.", "The values leave out spin–orbit coupling.", "The remaining notes are on the crystal's structure and ground state.", "In an intermetallic compound, boride, carbide or silicide of a transition metal, the gap in r²SCAN can be too wide as well as too narrow."], "structure": {"cell": {"a": 6.323}, "sites": [["Hf", "4a", 0, 0, 0], ["Pd", "4c", 0.25, 0.25, 0.25], ["Sn", "4b", 0.5, 0.5, 0.5]], "relaxed_in": "r²SCAN", "starting_structure": "a measured one from the Crystallography Open Database"}, "values": {"sites": {"Sn": {"isomer_shift_mm_per_s": 1.49, "quadrupole_splitting_mm_per_s": 0}}}, "ground_state": {"method": "r²SCAN", "program": "dft", "energy_above_hull_meV_per_atom": 0, "magnetic_order": "none"}, "notes_on_the_results": {"notes": ["By Löwdin's projections, Sn's valence shell holds 1.33 s and 3.20 p electrons. These counts move charge from anions to cations, so they compare only between sites with like neighbours, and to about 0.03 electron. In a few test crystals an s electron was worth about +3.6 mm/s of shift, and a p electron −0.4."]}, "run_times": {"this_property": ["r²SCAN single point with electric field gradients (3 atoms, 9×9×9 k-mesh): 3 s on 4 vCPUs (AMD EPYC).", "r²SCAN single point (3 atoms, 9×9×9 k-mesh): 3 s on 4 vCPUs (AMD EPYC).", "Together these used 24 vCPU-seconds."]}}